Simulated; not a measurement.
{"formula": "RbPb2YCl8", "space_group": "P2/m", "property": "orbital make-up of the electronic states", "method": {"name": "r²SCAN+rVV10, with Löwdin's projections of the states", "program": "our DFT code", "known_error": "In our tests on 61 crystals, our DFT code and VASP agreed within 0.05 eV on a centre and 1 point on a share nine times in ten, but another choice of orbitals often changes a share by 10 to 60% of itself, and typically moves a centre by 0.1 eV, or by 0.3 for an early metal's d and 0.7 for a metal's p."}, "notes": ["Our DFT code projects the states on free atoms' orbitals, made orthogonal by Löwdin's method, and our own script averages over energy, so counts and shares are approximate.", "A shell's centre is the mean energy of the middle 80% of its filled states, over all its element's atoms, and its marks are the means around their 10% and 90% points. Its count includes its share of the bonds, so a formally empty shell has one too.", "Energies are from the valence-band top, and states are counted down to −17 eV. A shell may have gaps between its marks, so its centre is a mean and needn't be a level. Weight in a distant band can pull a mark far out, and the centre too.", "The shares of the highest filled and the lowest empty state are means over any states that are degenerate with them. Those within 0.3 eV can differ, since a flatter band nearby can outweigh that state.", "The rest of the states lies in shells that aren't named, such as most elements' outer s, or in no orbital, as between the atoms. Most metals' empty p shells aren't projected on, so their neighbours' counts and shares take in part of that weight.", "The d shell of Y is wide enough to take in part of the neighbours' states, so its weight in the filled states can be too high.", "These states are calculated without spin–orbit coupling, which would split Pb 6p and Rb 4p.", "The remaining notes are on the crystal's structure and ground state.", "The gap of a halide in r²SCAN+rVV10 is typically 25 to 35% too narrow, by our tests.", "With spin–orbit coupling a gap in r²SCAN+rVV10 is usually too narrow, so it needn't be nearer the real one than the gap without."], "structure": {"cell": {"a": 6.482, "b": 8.889, "c": 6.628, "beta": 90.58}, "sites": [["Rb", "1a", 0, 0, 0], ["Pb", "2l", 0.5, 0.2502, 0.5], ["Y", "1b", 0, 0.5, 0], ["Cl", "2m", 0.2585, 0, 0.6047], ["Cl", "2n", 0.229, 0.5, 0.6669], ["Cl", "4o", 0.2475, 0.2892, 0.1425]], "relaxed_in": "r²SCAN+rVV10", "starting_structure": "a calculated one from the Alexandria database"}, "values": {"filled_shells": {"Rb 4p": {"electrons_per_atom": 6.0, "centre_eV": -8.61, "lower_mark_eV": -8.6, "upper_mark_eV": -8.6}, "Pb 6s": {"electrons_per_atom": 2.0, "centre_eV": -5.86, "lower_mark_eV": -7.5, "upper_mark_eV": -0.4}, "Pb 6p": {"electrons_per_atom": 1.2, "centre_eV": null, "lower_mark_eV": null, "upper_mark_eV": -1.8}, "Y 4d": {"electrons_per_atom": 1.6, "centre_eV": null, "lower_mark_eV": null, "upper_mark_eV": -1.4}, "Cl 3p": {"electrons_per_atom": 5.5, "centre_eV": -1.67, "lower_mark_eV": -2.8, "upper_mark_eV": -0.7}}, "shares_within_0.3_eV_of_the_valence_band_top_percent": {"Cl 3p": 78, "Pb 6s": 19, "Y 4d": 1, "Pb 6p": 1, "the rest": 1}, "shares_within_0.3_eV_of_the_conduction_band_bottom_percent": {"Pb 6p": 77, "Y 4d": 6, "Cl 3p": 6, "the rest": 12}, "shares_of_the_highest_filled_state_percent": {"Cl 3p": 78, "Pb 6s": 19, "Y 4d": 1, "Pb 6p": 1, "the rest": 1}, "shares_of_the_lowest_empty_state_percent": {"Pb 6p": 79, "Cl 3p": 3, "Y 4d": 3, "the rest": 15}}, "ground_state": {"method": "r²SCAN+rVV10", "program": "our DFT code", "energy_above_hull_meV_per_atom": 81, "magnetic_order": "none"}, "notes_on_the_results": {"notes": ["Part of Pb 6p lies far down, among the s bands, which pull its lower mark down to −13.9 eV, and can pull its centre too, which comes out at −4.21 eV, so neither is given as a value.", "Part of Y 4d lies far down, among the s bands, which pull its lower mark down to −13.9 eV, and can pull its centre too, which comes out at −3.79 eV, so neither is given as a value.", "The highest energy at which Rb 4p holds most of the states is −8.54 eV, and the next band begins 1.60 eV above that."]}, "run_times": {"this_property": ["Our DFT code, r²SCAN+rVV10 single point with density of states (12 atoms, 48 k-points, 567-point k-mesh for the density of states): 38 s on 16 vCPUs (Intel Xeon)."]}}